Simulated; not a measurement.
{"material": "amorphous SiO₂/largely crystalline HfO₂ with an oxide layer of 75% Li and 25% W", "family": "dipole layers between amorphous silica and largely crystalline hafnia", "design": {"dopant": "Li", "codopant": "W", "share": 25}, "added_cations_1e14_per_cm2": {"Li": 5.44, "W": 1.81}, "method": "Learned potentials made this structure. NEP89 quenched the two films, and PET-MAD relaxed them, and then, with every mass set to 25 u, melted the middle of the stack at 5000 K, held it at 3200 K for 4.5 ps, cooled it to 1400 K in 9 ps and then to 100 K, and relaxed it. r²SCAN at 500 eV (PAW, Γ point, dipole correction) then relaxed it for up to 12 steps, towards 0.12 eV/Å. Atoms tagged 0 stayed where the potentials put them, and those tagged 2 moved as one body. The undoped stacks' and crystalline oxides' values were calculated beforehand in the DFT code, with the same PAW files. A threshold shift is the vacuum step of a blank, which is the same stack with a layer of HfO₂, less this stack's.", "check_against_measurements": "This method missed its check: for six elements, differences between mean shifts were 0.32 V off, where 0.25 was allowed and predicting no change gives 0.44. That supports a large change's direction, and not its size. The other quantities are unchecked. No measured shift was compared for Li. No measured shift was compared for W.", "limits": "There is no silicon channel, gate metal or fixed charge, and the layer was put at the interface by hand. The potentials have no explicit long-range electrostatics. PET-MAD's energies favour large dipoles more than r²SCAN's do, so it probably exaggerates differences between layers. The slab's free faces can set its gap. The melt's height is fixed by an assumed volume for each oxide, which the added thickness mostly repeats.", "note": "This is one small glass. Its step scatters from glass to glass by 0.6 to 1.2 V, depending on the layer, so only the mean of many is a prediction. A state's shares are as the DFT code divides it among the atoms, and another division would give other shares.", "zero_of_the_shifts": "The blank only adds HfO₂ to HfO₂, which should shift nothing, yet its vacuum step lies 0.26 ± 0.05 V from that of the stack with no layer, for an unknown cause. So the zero of these shifts is unsure by about that much, and those from the blank were mostly more negative than the measured ones.", "threshold_shift_of_all_cells_V": {"mean": -0.741, "standard_error": 0.079, "cells": 127, "mean_from_the_stack_with_no_layer": -0.474}, "r2SCAN": {"vacuum_step_hafnia_less_silica_eV": -0.601, "slab_gap_eV": 3.412, "highest_filled_state_shares": {"O": 0.92, "Si": 0.05, "Hf": 0.0, "Li": 0.02, "W": 0.0}, "lowest_empty_state_shares": {"O": 0.37, "Si": 0.01, "Hf": 0.05, "Li": 0.01, "W": 0.56}, "threshold_shift_V": -0.738, "largest_force_left_eV_per_angstrom": 0.105, "dopants": {"Li": {"effective_coordination_number": 2.88, "oxygen_bond_angstrom": 1.913, "share_of_its_oxygens_on_Si": 0.47, "share_of_its_oxygens_on_Hf": 0.65}, "W": {"effective_coordination_number": 4.52, "oxygen_bond_angstrom": 1.834, "share_of_its_oxygens_on_Si": 0.3, "share_of_its_oxygens_on_Hf": 0.6}}, "Si_O_Si_bridges": 40, "oxygens_on_one_Si": 16, "O_O_bonds": 0}, "structure_from_the_learned_potentials": {"cell_angstrom": [10.5, 10.5, 29.0], "elements": "O Si O O O O Si O O O Si O O O Si O O Si O Si O Si O O O Si O Si Si O Si Si O O O O Si O O O O O Si O O O O O Si Si Si Si O O O O O O O O Si O O Si Si Si O O Si O Si O Hf O O O Hf Hf Hf O O O Hf Hf O O O Hf Hf O O Hf O O O O Hf O O Hf Hf Hf O O O O O O Hf O Hf O O O O O Hf O Hf Hf O Hf O Hf O O O O O O Hf O Hf O O O O O Hf Hf O O O O Li Li Li Li W O Li O O Li O W O O O O O", "tags": "10101111011001011011101010001011110111000010000100101010010000010110110022222221112212211212111112211222112221112121212121212121221122121211121111111111111111111", "positions_angstrom": [[5.325, 2.553, 16.238], [9.276, 6.598, 9.141], [2.982, 0.406, 11.609], [2.996, 5.014, 5.424], [6.682, 2.497, 11.361], [9.048, 8.444, 12.241], [1.93, 4.456, 15.863], [1.148, 2.288, 11.281], [1.563, 6.036, 7.155], [9.054, 6.321, 10.728], [1.449, 0.846, 11.956], [9.256, 2.443, 7.709], [2.486, 1.594, 9.149], [1.339, 7.925, 17.645], [8.118, 1.306, 7.598], [8.161, 0.255, 11.32], [0.737, 4.428, 14.736], [5.619, 5.34, 8.695], [5.565, 0.252, 10.762], [4.116, 10.076, 10.798], [1.84, 9.854, 15.591], [3.418, 9.474, 7.678], [1.3, 4.281, 17.416], [8.483, 7.932, 8.623], [2.99, 8.075, 14.085], [4.455, 5.193, 6.127], [5.246, 6.572, 5.765], [1.819, 4.564, 6.492], [6.732, 1.968, 15.522], [4.248, 5.209, 7.785], [3.817, 1.882, 15.885], [1.777, 2.869, 9.913], [10.207, 6.46, 15.936], [8.576, 4.596, 15.134], [0.328, 7.123, 9.088], [6.782, 0.37, 15.777], [9.324, 10.036, 12.159], [2.963, 3.902, 10.255], [0.644, 3.569, 8.996], [4.739, 2.2, 7.841], [10.146, 8.079, 6.714], [4.772, 8.794, 7.103], [9.795, 7.016, 12.038], [6.522, 4.073, 8.176], [7.016, 1.912, 6.564], [3.622, 9.763, 9.281], [6.17, 6.789, 8.223], [6.848, 2.402, 14.043], [5.922, 2.996, 7.085], [5.887, 7.631, 6.85], [6.959, 1.153, 10.611], [8.675, 8.676, 7.197], [0.292, 10.314, 11.464], [8.685, 10.321, 7.246], [1.42, 0.862, 13.562], [0.257, 4.085, 6.389], [2.465, 3.141, 7.013], [0.878, 7.259, 11.977], [2.119, 8.528, 7.531], [7.323, 1.287, 9.012], [10.026, 3.853, 7.842], [3.101, 0.407, 6.945], [5.366, 3.873, 5.825], [3.688, 5.241, 10.766], [0.922, 7.451, 7.594], [8.03, 4.282, 16.63], [9.539, 6.025, 13.301], [9.201, 5.213, 8.242], [9.934, 5.406, 14.748], [5.271, 5.275, 10.252], [3.167, 1.871, 7.693], [7.318, 8.254, 6.36], [9.554, 2.485, 22.046], [8.199, 9.488, 23.507], [2.948, 5.984, 23.516], [8.199, 5.984, 23.508], [9.567, 5.983, 22.039], [6.897, 4.232, 23.145], [9.566, 9.486, 22.038], [9.433, 6.095, 19.842], [1.582, 2.64, 19.456], [6.324, 0.382, 18.295], [1.652, 7.734, 23.146], [6.904, 7.735, 23.138], [1.349, 9.406, 19.731], [8.14, 0.748, 21.556], [5.749, 2.487, 23.574], [0.039, 2.404, 18.132], [7.981, 7.528, 19.528], [2.89, 4.227, 21.565], [1.559, 5.973, 19.392], [1.644, 0.736, 23.153], [6.757, 5.97, 19.671], [7.194, 8.347, 15.88], [6.388, 8.18, 18.316], [4.2, 8.636, 11.517], [2.773, 7.893, 16.077], [0.496, 2.485, 23.576], [5.419, 4.232, 21.761], [5.311, 2.361, 18.356], [2.728, 4.311, 19.439], [4.314, 5.985, 22.044], [0.171, 4.232, 21.763], [5.759, 5.99, 23.566], [9.897, 9.604, 16.133], [9.458, 2.405, 19.865], [2.903, 7.737, 21.562], [5.418, 0.739, 21.762], [4.302, 2.486, 22.053], [9.259, 4.358, 17.728], [2.644, 0.657, 19.401], [4.038, 6.053, 19.958], [5.76, 9.483, 23.568], [4.564, 9.142, 16.257], [5.429, 7.736, 21.75], [1.148, 0.67, 18.024], [6.897, 0.738, 23.145], [6.866, 2.691, 19.463], [4.314, 9.486, 22.046], [10.388, 9.538, 18.269], [2.94, 2.488, 23.534], [2.708, 7.814, 19.436], [8.141, 4.226, 21.557], [5.386, 6.044, 18.292], [0.507, 5.988, 23.57], [8.971, 9.5, 19.855], [2.948, 9.488, 23.518], [4.047, 2.29, 19.911], [0.17, 0.739, 21.763], [2.889, 0.748, 21.567], [2.814, 7.31, 12.273], [3.643, 1.272, 17.458], [1.646, 4.232, 23.152], [8.191, 2.487, 23.525], [3.843, 7.319, 17.777], [0.181, 7.735, 21.753], [3.885, 9.529, 19.809], [8.154, 7.737, 21.552], [7.954, 0.998, 19.491], [0.009, 6.099, 18.051], [9.246, 7.752, 17.956], [0.506, 9.482, 23.569], [4.345, 4.232, 18.182], [6.765, 5.183, 17.035], [7.558, 3.316, 12.696], [5.415, 1.861, 12.998], [3.114, 10.13, 14.081], [4.509, 7.709, 9.845], [0.318, 0.258, 15.078], [3.594, 5.468, 12.37], [9.006, 7.937, 16.007], [7.718, 2.68, 16.622], [9.487, 0.072, 13.709], [7.935, 4.327, 19.742], [2.647, 5.896, 15.812], [6.209, 9.411, 16.832], [9.2, 0.766, 17.987], [0.12, 1.79, 15.924], [4.092, 1.052, 14.585], [2.832, 3.144, 15.65], [3.08, 6.624, 10.219]]}, "structure_after_r2SCAN": {"cell_angstrom": [10.5, 10.5, 29.0], "elements": "O Si O O O O Si O O O Si O O O Si O O Si O Si O Si O O O Si O Si Si O Si Si O O O O Si O O O O O Si O O O O O Si Si Si Si O O O O O O O O Si O O Si Si Si O O Si O Si O Hf O O O Hf Hf Hf O O O Hf Hf O O O Hf Hf O O Hf O O O O Hf O O Hf Hf Hf O O O O O O Hf O Hf O O O O O Hf O Hf Hf O Hf O Hf O O O O O O Hf O Hf O O O O O Hf Hf O O O O Li Li Li Li W O Li O O Li O W O O O O O", "tags": "10101111011001011011101010001011110111000010000100101010010000010110110022222221112212211212111112211222112221112121212121212121221122121211121111111111111111111", "positions_angstrom": [[4.987, 2.797, 16.203], [9.276, 6.598, 9.141], [2.843, 0.386, 11.61], [2.996, 5.014, 5.424], [6.549, 2.617, 11.263], [8.944, 8.526, 12.1], [1.586, 4.64, 15.854], [1.133, 2.352, 11.274], [1.563, 6.036, 7.155], [9.012, 6.323, 10.709], [1.328, 0.895, 11.947], [9.256, 2.443, 7.709], [2.486, 1.594, 9.149], [0.986, 8.144, 17.627], [8.118, 1.306, 7.598], [8.005, 0.346, 11.328], [0.383, 4.594, 14.741], [5.619, 5.34, 8.695], [5.44, 0.356, 10.774], [4.03, 10.105, 10.818], [1.557, 9.989, 15.592], [3.418, 9.474, 7.678], [0.952, 4.478, 17.396], [8.483, 7.932, 8.623], [2.785, 8.204, 14.06], [4.455, 5.193, 6.127], [5.246, 6.572, 5.765], [1.819, 4.564, 6.492], [6.382, 2.213, 15.471], [4.248, 5.209, 7.785], [3.494, 2.1, 15.839], [1.788, 2.889, 9.907], [9.897, 6.685, 15.907], [8.214, 4.867, 15.111], [0.328, 7.123, 9.088], [6.426, 0.615, 15.713], [9.191, 10.118, 12.099], [2.979, 3.919, 10.239], [0.644, 3.569, 8.996], [4.739, 2.2, 7.841], [10.146, 8.079, 6.714], [4.772, 8.794, 7.103], [9.692, 7.094, 12.003], [6.522, 4.073, 8.176], [7.016, 1.912, 6.564], [3.622, 9.763, 9.281], [6.17, 6.789, 8.223], [6.498, 2.672, 13.995], [5.922, 2.996, 7.085], [5.887, 7.631, 6.85], [6.842, 1.238, 10.587], [8.675, 8.676, 7.197], [0.148, 10.42, 11.398], [8.685, 10.321, 7.246], [1.221, 0.933, 13.54], [0.257, 4.085, 6.389], [2.465, 3.141, 7.013], [0.782, 7.288, 11.991], [2.119, 8.528, 7.531], [7.323, 1.287, 9.012], [10.026, 3.853, 7.842], [3.101, 0.407, 6.945], [5.366, 3.873, 5.825], [3.653, 5.285, 10.767], [0.922, 7.451, 7.594], [7.668, 4.516, 16.598], [9.298, 6.193, 13.279], [9.201, 5.213, 8.242], [9.612, 5.605, 14.747], [5.239, 5.326, 10.248], [3.167, 1.871, 7.693], [7.318, 8.254, 6.36], [9.145, 2.728, 22.009], [7.79, 9.732, 23.469], [2.54, 6.228, 23.479], [7.79, 6.228, 23.471], [9.158, 6.227, 22.002], [6.489, 4.475, 23.108], [9.158, 9.729, 22.0], [9.05, 6.342, 19.807], [1.202, 2.866, 19.425], [5.971, 0.618, 18.24], [1.243, 7.978, 23.109], [6.495, 7.978, 23.1], [0.97, 9.629, 19.706], [7.732, 0.992, 21.519], [5.34, 2.73, 23.537], [-0.325, 2.619, 18.091], [7.607, 7.778, 19.485], [2.482, 4.47, 21.528], [1.185, 6.193, 19.359], [1.236, 0.98, 23.116], [6.382, 6.218, 19.636], [6.852, 8.586, 15.827], [6.031, 8.435, 18.268], [4.126, 8.667, 11.537], [2.444, 8.066, 16.056], [0.088, 2.728, 23.538], [5.011, 4.476, 21.724], [4.947, 2.603, 18.319], [2.352, 4.533, 19.4], [3.906, 6.228, 22.006], [-0.238, 4.476, 21.726], [5.35, 6.233, 23.529], [9.589, 9.808, 16.108], [9.08, 2.637, 19.814], [2.494, 7.98, 21.525], [5.01, 0.982, 21.724], [3.894, 2.73, 22.016], [8.899, 4.602, 17.688], [2.273, 0.893, 19.368], [3.657, 6.293, 19.919], [5.351, 9.727, 23.53], [4.223, 9.358, 16.192], [5.021, 7.98, 21.712], [0.792, 0.892, 17.996], [6.489, 0.981, 23.108], [6.501, 2.927, 19.405], [3.905, 9.73, 22.008], [10.033, 9.763, 18.241], [2.532, 2.731, 23.497], [2.334, 8.047, 19.398], [7.733, 4.469, 21.52], [5.019, 6.268, 18.267], [0.099, 6.232, 23.533], [8.591, 9.739, 19.817], [2.539, 9.731, 23.48], [3.671, 2.524, 19.867], [-0.238, 0.982, 21.725], [2.481, 0.992, 21.53], [2.73, 7.348, 12.294], [3.294, 1.496, 17.403], [1.237, 4.475, 23.115], [7.782, 2.73, 23.488], [3.494, 7.553, 17.744], [-0.228, 7.979, 21.716], [3.508, 9.763, 19.774], [7.745, 7.98, 21.515], [7.592, 1.23, 19.438], [-0.356, 6.331, 18.031], [8.876, 7.98, 17.911], [0.098, 9.726, 23.532], [3.979, 4.465, 18.154], [6.394, 5.398, 17.01], [7.242, 3.554, 12.636], [5.159, 2.021, 12.919], [2.912, 10.259, 14.137], [4.451, 7.743, 9.887], [0.058, 0.408, 15.048], [3.548, 5.517, 12.373], [8.669, 8.158, 15.97], [7.388, 2.911, 16.562], [9.29, 0.132, 13.65], [7.554, 4.572, 19.697], [2.302, 6.076, 15.795], [5.865, 9.654, 16.77], [8.84, 0.986, 17.931], [-0.165, 1.963, 15.848], [3.809, 1.276, 14.54], [2.497, 3.347, 15.599], [3.019, 6.652, 10.212]]}, "run_times": ["melt and quench of 2 cells with the learned potential PET-MAD, 64 runs (161 atoms): 2,930 to 5,419 s each on 4 vCPUs (AMD EPYC, Intel Xeon).", "r²SCAN relaxation, 127 runs (161 atoms): 95 to 744 s each on 16 vCPUs (AMD EPYC, Intel Xeon).", "HSE06 single point, 4 runs (161 atoms): 447 to 603 s each on 16 vCPUs (AMD EPYC, Intel Xeon)."]}